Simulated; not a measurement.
{"formula": "Li2MgZrTe4", "space_group": "P2/m", "property": "effective masses", "method": {"name": "r²SCAN+rVV10 without spin–orbit coupling or phonons, as the bare bands' conductivity masses, averaged over each edge's carriers at 300 K", "program": "The DFT code and BoltzTraP2 26.3.1"}, "notes": ["A carrier's mass is the harmonic mean over directions.", "The distance to the next band is the least at one k-point, among the states within 0.1 eV of the edge.", "Spin–orbit coupling on its heavy atoms can change the masses markedly.", "The remaining notes are on the crystal's structure and ground state.", "With spin–orbit coupling a gap in r²SCAN+rVV10 is usually too narrow, so it needn't be nearer the real one than the gap without."], "caution": "Some of these results are doubtful; see the notes after them.", "values": {"electron_mass_mₑ": 0.33, "electron_masses_by_direction_mₑ": {"along b": 0.14, "along [101]": 0.57, "along [10−1]": 4.8}, "electron_density_of_states_mass_mₑ": 0.58, "effective_density_of_conduction_states_at_300_K_per_cm3": 1.1e+19, "conduction_bottom_at": "Γ", "distance_to_the_next_conduction_band_eV": 1.11, "hole_mass_mₑ": 0.4, "hole_masses_by_direction_mₑ": {"along b": 0.21, "along a": 0.42, "normal to the ab plane": 2.0}, "hole_density_of_states_mass_mₑ": 1.0, "effective_density_of_valence_states_at_300_K_per_cm3": 2.6e+19, "valence_top_at": "Γ", "distance_to_the_next_valence_band_eV": 0.0}, "structure": {"cell": {"a": 7.217, "b": 4.143, "c": 7.303, "beta": 109.01}, "sites": [["Li", "1a", 0, 0, 0], ["Li", "1e", 0.5, 0.5, 0], ["Mg", "1f", 0, 0.5, 0.5], ["Zr", "1g", 0.5, 0, 0.5], ["Te", "2m", 0.2494, 0, 0.7414], ["Te", "2n", 0.2568, 0.5, 0.2532]], "relaxed_in": "r²SCAN+rVV10", "starting_structure": "a calculated one from the Alexandria database"}, "ground_state": {"method": "r²SCAN+rVV10", "program": "dft", "energy_above_hull_meV_per_atom": 35, "magnetic_order": "none"}, "notes_on_the_results": {"notes": ["Spin–orbit coupling may invert these bands, which would make these masses false.", "A check of the slopes at some points suggests that the interpolation makes the holes about 13% too heavy.", "The remaining notes are on the crystal's structure and ground state.", "In r²SCAN+rVV10, a gap as narrow as this crystal's is often half the real one, or less."], "on_the_method": {"known_error": "Spin–orbit coupling takes much of this crystal's gap, so these masses can be far off, which our tests don't cover."}}, "run_times": {"this_property": ["r²SCAN+rVV10 single point with band energies, 5 runs (8 atoms, 120 k-points): from 3 s (bands at 78 k-points) to 11 s (bands at 320 k-points) on 16 vCPUs, summing to 30 s.", "BoltzTraP2, band interpolation and Boltzmann transport (8 atoms, 4 bands, 599 irreducible k-points): 6 s on 4 vCPUs (AMD EPYC).", "Together these used 8.4 vCPU-minutes."]}}